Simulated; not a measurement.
{"formula": "Y3FeTe", "space_group": "P2_1/m", "property": "plasma frequency and Fermi velocity", "method": {"name": "r²SCAN+rVV10", "program": "The DFT code and BoltzTraP2 26.3.1", "known_error": "In our tests on 28 metals, its plasma frequencies missed the measured ones by 13% in the median and were mostly too high, most of all in the magnets Fe and FeSn, at 1.7 and 2.6 times the measured."}, "notes": ["BoltzTraP2 interpolated the bands from 306 irreducible k-points. The sums over the Fermi surface are at 300 K, without spin–orbit coupling. The plasma frequency is Drude's, unscreened. All electrons are taken to have one mean free path λ, which isn't calculated. Correlations that make electrons heavier are left out.", "These are the figures of the magnetic order that is given, and can change much with that order.", "The remaining notes are on the crystal's structure and ground state.", "r²SCAN+rVV10 can give a metal moments that are too large, or that the real one lacks, and can choose the wrong order."], "values": {"plasma_frequency_eV": 1.58, "rms_fermi_velocity_1e5_m_per_s": 1.87, "resistivity_times_mean_free_path_1e-16_ohm_m2": 39.4, "lowest_plasma_frequency_eV": 0.93, "highest_plasma_frequency_eV": 2.06, "resistivity_times_mean_free_path_along_best_axis_1e-16_ohm_m2": 24.5, "resistivity_times_mean_free_path_along_worst_axis_1e-16_ohm_m2": 98.3}, "structure": {"cell": {"a": 8.335, "b": 3.938, "c": 8.43, "beta": 108.17}, "sites": [["Y", "2e", 0.0677, 0.25, 0.231], ["Y", "2e", 0.315, 0.25, 0.9268], ["Y", "2e", 0.6747, 0.25, 0.4107], ["Fe", "2e", 0.0629, 0.25, 0.577], ["Te", "2e", 0.6244, 0.25, 0.7677]], "relaxed_in": "r²SCAN+rVV10", "starting_structure": "a calculated one from the Alexandria database"}, "ground_state": {"method": "r²SCAN+rVV10", "program": "dft", "energy_above_hull_meV_per_atom": 48, "magnetic_order": "antiferromagnetic"}, "notes_on_the_results": {"notes": ["The plasma frequency is 2.06 eV along b, 1.56 along [101] and 0.93 along [10−1], with a root mean square of 1.58. On their own k-mesh, these sums have 0.72 states per eV and atom at the Fermi level.", "The resistivity times λ is 24.5 × 10⁻¹⁶ Ω m² along b, 39.8 along [101] and 98.3 along [10−1], with a harmonic mean of 39.4."]}, "run_times": {"this_property": ["r²SCAN+rVV10 single point with band energies, 5 runs (20 atoms, 168 k-points, spin-polarised): from 61 s (bands at 46 k-points) to 2.4 min (bands at 320 k-points) on 16 vCPUs (AMD EPYC), summing to 8.9 min.", "BoltzTraP2, band interpolation and Boltzmann transport, 3 runs (20 atoms, 24 bands): from 2 s (46 irreducible k-points) to 5 s (306 irreducible k-points) on 4 vCPUs (AMD EPYC), summing to 10 s.", "Together these used 2.4 vCPU-hours."]}}